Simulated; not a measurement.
{"series": "Loss of a proton from Fe(II) with 1 × catecholate, at a net charge of q", "what_changes": "the net charge q, by protons", "about": "These values are gathered from the members' own records, and the series may have further members that aren't given here. A pair of members is compared in the methods that have both. The methods disagree on it if two put it in opposite orders, each by more than any stated margin, and it's otherwise too close to tell if one is within that margin. Signs are counted likewise. A percentage is null where the mean size is within the margin. Agreement between methods doesn't show that they're right.", "quantities": [{"quantity": "pKa, with 12 outer waters", "methods_and_checks": ["Single points in def2-TZVPD and SMD water, with any CCSD(T) in a local approximation (DLPNO) and near its basis limit, on B3LYP-D4's structures and vibrations of the lowest forms that a learned potential proposed, at 25 °C. Any CCSD(T) has ωB97M-V's outer waters. All methods share their arrangements, which scatter by about 6 kJ/mol a solute, so small differences between members may be chance. Against 183 pKa values of complexes and oxoacids that were measured, or follow from measured constants, ωB97M-V's values with 12 outer waters were 1.6 powers of ten off on average (26% of their mean size), with a mean error of −0.3. The other methods' average misses were: PBE0-D3(BJ) 2.2, r²SCAN-D4 2.6, CCSD(T) 2.1 (on 81). Between like-charged cases that differ only in the ion or the ligand, the 1548 changes were off by 55% of their measured mean size, and 90% of the 1221 of a power of ten or more had the right sign. Within one oxidation state, the 563 changes were off by 80% of their measured mean size, and 85% of the 362 of a power of ten or more had the right sign. The check of ωB97M-V, whose marks were 2 powers of ten, 50% and 85%, was missed. "], "members": [{"member": "q = +1", "note": "[Fe(C₆H₅O₂)(H₂O)₄]⁺ ⇌ [Fe(C₆H₄O₂)(H₂O)₄] + H⁺.", "ωB97M-V": 4.6, "PBE0-D3(BJ)": 4.1, "r²SCAN-D4": 2.4}, {"member": "q = 0", "note": "[Fe(C₆H₄O₂)(H₂O)₄] ⇌ [Fe(C₆H₄O₂)(OH)(H₂O)₂]⁻ + H₂O + H⁺.", "ωB97M-V": 11.2, "PBE0-D3(BJ)": 8.3, "r²SCAN-D4": 8.2}], "agreement": {"margin": 0.5, "all methods": {"on_each_member's_sign": {"agree": 2, "disagree": 0}, "on_each_pair's_order": {"agree": 1, "disagree": 0}}, "PBE0-D3(BJ) against ωB97M-V": {"on_each_member's_sign": {"agree": 2, "disagree": 0}, "on_each_pair's_order": {"agree": 1, "disagree": 0}, "mean_difference": -1.7, "mean_absolute_difference_as_percent_of_the_mean_size": 21.5, "mean_absolute_difference_in_changes_between_members_as_percent_of_their_mean_size": 36.4}, "r²SCAN-D4 against ωB97M-V": {"on_each_member's_sign": {"agree": 2, "disagree": 0}, "on_each_pair's_order": {"agree": 1, "disagree": 0}, "mean_difference": -2.6, "mean_absolute_difference_as_percent_of_the_mean_size": 32.9, "mean_absolute_difference_in_changes_between_members_as_percent_of_their_mean_size": 12.1}}}, {"quantity": "pKa, with no outer waters", "methods_and_checks": ["Single points in def2-TZVPD and SMD water, with any CCSD(T) in a local approximation (DLPNO) and near its basis limit, on B3LYP-D4's structures and vibrations of the lowest forms that a learned potential proposed, at 25 °C. Each species' form was chosen by ωB97M-V, allowing for outer waters, and so needn't be its lowest without them, or in another method. Against 184 pKa values of complexes and oxoacids that were measured, or follow from measured constants, ωB97M-V's values with no outer waters were 3.7 powers of ten off on average (61% of their mean size), with a mean error of −1.6. The other methods' average misses were: PBE0-D3(BJ) 3.7, r²SCAN-D4 3.6, LC-ωPBE-D3(BJ) 3.8, CCSD(T) 4.3 (on 98). Between like-charged cases that differ only in the ion or the ligand, the 1583 changes were off by 91% of their measured mean size, and 87% of the 1256 of a power of ten or more had the right sign. Within one oxidation state, the 564 changes were off by 118% of their measured mean size, and 85% of the 363 of a power of ten or more had the right sign. The check of ωB97M-V, whose marks were 2 powers of ten, 50% and 85%, was missed. "], "members": [{"member": "q = +1", "note": "[Fe(C₆H₅O₂)(H₂O)₄]⁺ ⇌ [Fe(C₆H₄O₂)(H₂O)₄] + H⁺.", "ωB97M-V": 7.1, "PBE0-D3(BJ)": 9.2, "r²SCAN-D4": 6.9, "LC-ωPBE-D3(BJ)": 10.0}, {"member": "q = 0", "note": "[Fe(C₆H₄O₂)(H₂O)₄] ⇌ [Fe(C₆H₄O₂)(OH)(H₂O)₂]⁻ + H₂O + H⁺.", "ωB97M-V": 9.8, "PBE0-D3(BJ)": 12.0, "r²SCAN-D4": 11.1, "LC-ωPBE-D3(BJ)": 11.7}], "agreement": {"margin": 0.5, "all methods": {"on_each_member's_sign": {"agree": 2, "disagree": 0}, "on_each_pair's_order": {"agree": 1, "disagree": 0}}, "PBE0-D3(BJ) against ωB97M-V": {"on_each_member's_sign": {"agree": 2, "disagree": 0}, "on_each_pair's_order": {"agree": 1, "disagree": 0}, "mean_difference": 2.15, "mean_absolute_difference_as_percent_of_the_mean_size": 25.4, "mean_absolute_difference_in_changes_between_members_as_percent_of_their_mean_size": 3.7}, "r²SCAN-D4 against ωB97M-V": {"on_each_member's_sign": {"agree": 2, "disagree": 0}, "on_each_pair's_order": {"agree": 1, "disagree": 0}, "mean_difference": 0.55, "mean_absolute_difference_as_percent_of_the_mean_size": 8.9, "mean_absolute_difference_in_changes_between_members_as_percent_of_their_mean_size": 55.6}, "LC-ωPBE-D3(BJ) against ωB97M-V": {"on_each_member's_sign": {"agree": 2, "disagree": 0}, "on_each_pair's_order": {"agree": 1, "disagree": 0}, "mean_difference": 2.4, "mean_absolute_difference_as_percent_of_the_mean_size": 28.4, "mean_absolute_difference_in_changes_between_members_as_percent_of_their_mean_size": 37.0}}}]}